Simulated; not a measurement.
{"formula": "HfSiSe", "space_group": "P4/nmm", "property": "electric field gradients and quadrupole couplings", "method": {"name": "r²SCAN", "program": "dft", "known_error": "In our tests on 74 crystals, 83 quadrupole couplings of various elements lay typically 10% from the measured ones, and within 25% four times in five, though small ones can be far off."}, "notes": ["The gradients are for atoms at rest. Vzz is the tensor's principal value of largest size. A coupling is the size of eQVzz/h, for the isotope's tabulated quadrupole moment Q (Stone, IAEA, INDC(NDS)-0833, 2021).", "Spin–orbit coupling is left out, which can move the gradients at and beside Hf. In our tests it moved some heavy elements' by next to nothing, and Bi's in Bi₂Se₃ by over half."], "caution": "Some of these results are doubtful; see the notes after them.", "values": {"sites": {"Hf": {"Vzz_1e21_V_per_m2": 9.53, "asymmetry": 0.0, "Vzz_axis": "along c", "isotope": "177Hf", "quadrupole_coupling_size_MHz": 777, "highest_NQR_line_MHz": 166}, "Si": {"Vzz_1e21_V_per_m2": -5.18, "asymmetry": 0.0}, "Se": {"Vzz_1e21_V_per_m2": -2.7, "asymmetry": 0.0}}}, "structure": {"origin_choice": 2, "cell": {"a": 3.529, "c": 9.289}, "sites": [["Hf", "2c", 0.25, 0.25, 0.2292], ["Si", "2a", 0.75, 0.25, 0], ["Se", "2c", 0.25, 0.25, 0.6478]], "relaxed_in": "r²SCAN", "starting_structure": "a measured one from the Crystallography Open Database"}, "ground_state": {"method": "r²SCAN", "program": "dft", "energy_above_hull_meV_per_atom": 0, "magnetic_order": "none"}, "notes_on_the_results": {"notes": ["At Si and Se, a coarser mesh of k-points may change the gradient by up to a quarter, or by 0.04 × 10²¹ V/m² where it is small.", "The remaining notes are on the crystal's structure and ground state.", "Its volume ends 5% larger and its cell's c ends 12% longer than in the measured structure from which it began, which is beyond the usual error."]}, "run_times": {"this_property": ["r²SCAN single point with electric field gradients (6 atoms, 3,468 k-points): 6 s on 16 vCPUs (AMD EPYC).", "r²SCAN single point with electric field gradients (6 atoms, 1,620 k-points): 11 s on 4 vCPUs (AMD EPYC).", "Together these used 2.3 vCPU-minutes."]}}